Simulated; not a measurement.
{"formula": "BaFeTeO6", "space_group": "P312", "property": "lattice thermal conductivity", "of": {"temperature_K": 600}, "method": {"name": "the phonons' Boltzmann equation by relaxation times, with three-phonon and isotope scattering but none by spins, and wave-like tunnelling between branches, on forces from r²SCAN+U", "program": "The DFT code and phono3py 4.13, with our own scripts for the force constants", "known_error": "In our tests near 300 K, some in PBEsol, crystals that were too anharmonic for this method or had imaginary modes came out at 0.3 to 4 times the measured value."}, "notes": ["The crystal is taken as perfectly ordered, and any mixing of its elements on one kind of site, as in a solid solution, would usually lower the conductivity, and greatly if their masses differ widely.", "The values leave out spin–orbit coupling.", "The remaining notes are on the crystal's structure and ground state.", "In our tests on oxides, the gap in r²SCAN with a U missed measured ones by 0.5 eV on average, and was about as often too wide as too narrow.", "r²SCAN+U can choose the wrong magnetic order, or give one to a crystal that really has none."], "caution": "Some of these results are doubtful; see the notes after them.", "structure": {"cell": {"a": 5.182, "c": 5.787}, "sites": [["Ba", "1a", 0, 0, 0], ["Fe", "1d", "1/3", "2/3", 0.5], ["Te", "1f", "2/3", "1/3", 0.5], ["O", "6l", -0.0037, 0.3862, 0.6893]], "relaxed_in": "r²SCAN+U (U = 2.5 eV on Fe)", "starting_structure": "a calculated one from the Alexandria database"}, "values": {"conductivity_W_per_m_K": null}, "ground_state": {"method": "r²SCAN+U", "program": "dft", "energy_above_hull_meV_per_atom": 13, "magnetic_order": "ferromagnetic", "kind_of_order_is_decided_in_this_method": false}, "notes_on_the_results": {"notes": ["The conductivity isn't settled, since the fitted force constants give imaginary phonons, among them one of 201i cm⁻¹ at Γ, with 91% of its kinetic energy on O. That may be the fit's error or a real instability.", "With the imaginary modes simply left out, phono3py gives 2.5 W/(m K) at 600 K, as a mean over directions, with principal values from 1.3 to 3.1. That is by relaxation times and tunnelling, and without four-phonon scattering. It may be far off, and counts as no value. In our test in DFT, five real crystals with modes of up to 110i cm⁻¹ came out at 0.3 to 1.9 times their measured conductivities.", "The forces are those of the ferromagnetic state that was calculated, at 0 K. Its spins or orbitals then have less symmetry than the crystal, so the fit averages the force constants over their domains, and misses the harmonic forces by 4.4%. Heat that the spins carry is left out, and so is their scattering of phonons. That scattering would lower the lattice's part, above all where the spins are disordered. In our test at 300 K, MnF₂, MnO and MnTe, and NiO and Fe₂O₃ with a U, came out at 0.7 to 1.4 times their measured conductivities, but Cr₂O₃ at 3.4 times.", "A separate calculation of its harmonic spectrum, by frozen waves, found no imaginary mode at its own wavevectors.", "The remaining notes are on the crystal's structure and ground state.", "The magnetic order is undecided, since the lowest states are too close to rank with confidence.", "A distortion to a lower symmetry strains the crystal by up to 2.6% and shifts atoms by up to 0.08 Å, which is averaged out in the structure that is given."]}, "run_times": {"this_property": ["Drawing of randomly displaced supercells: 2 s on 4 vCPUs (AMD EPYC).", "r²SCAN+U single point, 162 runs (spin-polarised): from 26 s (27 atoms, 50 k-points) to 2.4 min (45 atoms, 84 k-points) on 16 vCPUs, summing to 2.4 h.", "PBEsol+U single point, 13 runs (9 atoms, spin-polarised): from 6 s (45 k-points, light settings) to 33 s (384 k-points) on 4 vCPUs (AMD EPYC), summing to 2.8 min.", "PBEsol+U search for the lowest filling of the orbitals, 2 runs (9 atoms, 3×3×3 k-mesh, spin-polarised, light settings): 8 to 9 s each on 4 vCPUs (AMD EPYC).", "PBEsol+U relaxation, 2 runs (9 atoms, spin-polarised): 12 s (300 k-points, 2 steps) and 21 s (144 k-points, 9 steps) on 16 vCPUs (AMD EPYC).", "PBEsol+U single point with band energies (9 atoms, 300 k-points, bands at 277 k-points, spin-polarised): 34 s on 16 vCPUs (AMD EPYC).", "PBEsol+U single point with band energies, 2 runs (9 atoms, 300 k-points, spin-polarised): 24 s (bands at 21 k-points) and 25 s (bands at 15 k-points) on 4 vCPUs (AMD EPYC).", "PBEsol+U DFPT permittivity and Born charges with their ground state (9 atoms, 300 k-points, further k-points of its own for the field's response, spin-polarised): 79 s on 16 vCPUs (AMD EPYC).", "phono3py, harmonic phonons, after a fit of force constants to given forces (9 atoms, 1,089 q-points): 55 s on 16 vCPUs (AMD EPYC).", "phono3py, phonon Boltzmann transport by relaxation times with three-phonon scattering, after a fit of force constants to given forces (9 atoms, 1,089 q-points): 3.1 min on 16 vCPUs (AMD EPYC).", "Together these used 40 vCPU-hours."]}}